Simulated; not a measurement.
{"formula": "Ag5TeSe2", "space_group": "I4/mmm", "property": "relaxed structure and formation energy", "method": {"name": "r²SCAN+rVV10", "program": "dft"}, "notes": ["The values with spin–orbit coupling rest on a further run, with no atom moved. All the others leave it out.", "The hull is built from a list of measured and predicted phases of these elements, in the same method. Most of those were relaxed by a learned potential and then loosely by DFT, which in a few left the potential's cell as it was.", "In our tests the cohesive energies of 22 transition metals missed by 0.4 eV per atom on average, and a compound carries its elements' errors in proportion.", "The states at the Fermi level are averaged over about 0.1 eV.", "A label such as Ag1 counts that element's sites, in the structure's order.", "The formation energy is relative to fcc Ag, trigonal Te and trigonal Se.", "Our list of phases has no other structure of this formula, so none was compared."], "values": {"formation_energy_eV_per_atom": -0.029, "energy_above_hull_meV_per_atom": 80, "cohesive_energy_eV_per_atom": 3.0, "band_gap_eV": 0.0, "states_at_fermi_level_per_eV_per_atom": 0.51, "unenhanced_sommerfeld_coefficient_mJ_per_K2_per_mol_of_atoms": 1.21, "density_g_per_cm3": 8.3, "volume_Å3_per_atom": 20.62, "magnetic_order": "none", "formation_energy_with_spin_orbit_eV_per_atom": -0.027, "band_gap_with_spin_orbit_eV": 0.0, "states_at_fermi_level_with_spin_orbit_per_eV_per_atom": 0.52, "dimensions_of_bonding": 3, "is_polar": false, "nearest_neighbours_Å": {"Ag–Se": 2.58, "Ag–Te": 3.04}, "neighbours": {"Ag1": "2 Se at 2.58 Å (180° apart) and 8 Ag at 3.04 Å", "Ag2": "4 Se (2 at 2.71 and 2 at 3.31 Å), 4 Ag (1 at 3.03, 2 at 3.04 and 1 at 3.32 Å) and 2 Te at 3.04 Å", "Te": "8 Ag at 3.04 Å", "Se": "9 Ag (1 at 2.58, 4 at 2.71 and 4 at 3.31 Å)"}, "lowest_mixture_of_other_formulas": [{"formula": "Ag2Se", "space_group": "P2_12_12_1", "share_of_atoms": 0.75, "formation_energy_eV_per_atom": -0.125, "structure_is_from": "the Materials Project"}, {"formula": "Ag2Te", "space_group": "P2_1/c", "share_of_atoms": 0.188, "formation_energy_eV_per_atom": -0.081, "structure_is_from": "the Materials Project"}, {"formula": "Te", "share_of_atoms": 0.062}], "energy_above_that_mixture_meV_per_atom": 80}, "structure": {"cell": {"a": 5.098, "c": 12.696}, "sites": [["Ag", "2a", 0, 0, 0], ["Ag", "8g", 0, 0.5, 0.1307], ["Te", "2b", 0, 0, 0.5], ["Se", "4e", 0, 0, 0.2036]], "relaxed_in": "r²SCAN+rVV10", "before_relaxation": {"source": "a calculated one from the Alexandria database", "space_group": "Fmmm", "cell": {"a": 6.171, "b": 7.717, "c": 15.647}, "sites": [["Ag", "4a", 0, 0, 0], ["Ag", "16j", 0.25, 0.25, 0.1143], ["Te", "4b", 0, 0, 0.5], ["Se", "8i", 0, 0, 0.1815]]}}, "notes_on_the_results": {"notes": ["DFT reaches this structure both by itself and after a learned potential has taken the relaxation's first steps. No distortion of lower symmetry was looked for, except any that an order of spins or orbitals brings, so the crystal may be unstable against one.", "The crystal's relaxation began in space group Fmmm with 8 atoms in the primitive cell, and ended within 0.03 Å of the higher symmetry of space group I4/mmm.", "Through its 2 Se, Ag1 shares corners with 16 Ag (Ag–Se–Ag 70 to 130°). Through its 2 Te and 4 Se, Ag2 shares faces with 5 Ag, edges with 7 Ag, and corners with 16 Ag (Ag–Se/Te–Ag 70 to 180°).", "The crystal's strongest bonds, judged by their lengths, formed layers before its relaxation, and now form a three-dimensional network. A bond that joins them, Ag–Ag, has shortened from 4.25 to 3.03 Å.", "No lower state came from starting with parallel or opposed spins."], "on_the_method": {"known_error": "On compounds with a large volume per atom in our tests, it missed measured formation enthalpies by 0.06 eV per atom and volumes by 1.7% on average. Its competing phases and elements may have used any of our builds. Put on one zero, their energies agreed within 0.13 meV per atom in nine of ten, but about one magnetic run in fifty ended in another state."}}, "run_times": {"relaxation_and_ground_state": ["The learned potential PET-MAD, first guess at the structure, which DFT may not use (8 atoms): 12 s on 4 vCPUs (AMD EPYC).", "r²SCAN+rVV10 single point, 9 runs (8 atoms): from 7 s (200 k-points, light settings) to 20 s (63 k-points, spin-polarised) on 4 vCPUs (Intel Xeon), summing to 2.3 min.", "r²SCAN+rVV10 single point, 3 runs (16 atoms, spin-polarised, light settings): from 13 s (100 k-points) to 28 s (144 k-points) on 16 vCPUs (Intel Xeon), summing to 60 s.", "r²SCAN+rVV10 relaxation, 2 runs (8 atoms, 243 k-points): 13 s (6 steps) and 17 s (4 steps) on 16 vCPUs (Intel Xeon).", "r²SCAN+rVV10 relaxation, 2 runs (8 atoms, 96 k-points): 15 s (2 steps) and 29 s (10 steps) on 4 vCPUs (Intel Xeon).", "r²SCAN+rVV10 single point with band energies (8 atoms, 256 k-points, bands at 153 k-points): 15 s on 16 vCPUs (Intel Xeon).", "r²SCAN+rVV10 single point with density of states (8 atoms, 147 k-points, 1,176-point k-mesh for the density of states): 6 s on 16 vCPUs (Intel Xeon).", "r²SCAN+rVV10+SOC single point with density of states (8 atoms, 147 k-points, 1,176-point k-mesh for the density of states): 24 s on 16 vCPUs (Intel Xeon).", "Together these used 49 vCPU-minutes."]}}